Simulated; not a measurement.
{"compound": "Ta2Cl10", "formula": "Cl10Ta2", "g_per_mol": 716.4, "ligands_with_charges_guessed_from_their_bond_lengths": {"Cl": "[Cl-], bound 8 by 1 Cl, 2 by 1 Cl to 2 metal atoms"}, "crystal": "The start is a measured structure (at 193 K, Rabe and Müller, 2000, Zeitschrift f\\\"ur Kristallographie - New Crystal Structures 215 1; COD 8101222). As it's used here, it's in C2/m and is made of molecules, with 3 Cl10Ta2 in a primitive cell.", "method": "Plane-wave PAW DFT in VASP 6.6.1, at 520 eV, without spin–orbit coupling. rev-vdW-DF2 relaxed the crystal, with its cell and in its starting symmetry unless a mode at Γ proved clearly unstable, and the free molecule. r²SCAN-D4, r²SCAN+rVV10 and, in all but the dearest crystals, PBE0-D4 are single points on those structures. The compound is taken to stay this crystal and to evaporate whole: melting, other crystal forms, the loss of a ligand and decomposition weren't calculated, so a value doesn't show that it can be sublimed. Each molecule is in a cube that keeps it over 9 Å from its images, with a dipole correction. The crystal's k-mesh is 3×2×2 for its energies, in a primitive cell of 5.8×12.8×12.8 Å. PBE0's exact exchange is cut off at 7 Å in both phases. No other size of molecule was tried in the vapour. Every method shares rev-vdW-DF2's harmonic vibrations. The crystal has no thermal expansion or disorder, which overstates the entropy of sublimation and the pressure. The gas is ideal, with one conformer and any mirror image. Above its melting point the real pressure is the liquid's, which is lower. The vibrations come from finite differences, of 0.015 Å in the gas and 0.015 Å in the crystal, in a cell of 72 atoms at one k-point, with Phonopy and no dipole–dipole correction. Imaginary modes count as real, and none as under 8 cm⁻¹.", "known_errors": ["In a check against measurements, rev-vdW-DF2 met our marks for enthalpies and temperatures, but missed our mark for changes between like compounds. They're mostly halides, carbonyls, cyclopentadienyls and β-diketonates, with no amide or alkoxide. Some vibrations, single points and gases' shapes were redone after its first scores.", "On 69 measured crystals the enthalpy's mean error was 13% in rev-vdW-DF2, 13% in r²SCAN-D4, 19% in r²SCAN+rVV10 and 11% in PBE0-D4, with biases of +8%, +3%, +17% and +3%. Part of that is the measurements', as two of one compound differ by 13% on average, in the 39 that have several. In rev-vdW-DF2 the change between 92 like pairs was off by 14 kJ/mol (81% of its mean size), with the right sign in 40 of the 53 changes of 10 kJ/mol or more.", "On 29, the kelvins at which a measured pressure is reached were off by 8%, 12%, 8% and 12%, in that order of methods, and the pressures by a mean 1.0, 1.6, 1.0 and 1.7 powers of ten. For the 16 metal-organics, hypothetical packings included, log10 of the calculated pressure over the measured one averaged +1.2, +1.9, +0.1 and +2.4, and 9 M(acac)3's entropies of sublimation were 12 to 20% too high, which r²SCAN+rVV10's high enthalpies offset.", "Hypothetical packings were off by 24% in 25 enthalpies and 15% in 6 temperatures, in rev-vdW-DF2. The worst temperature, ZrBr4's, was off by -44%.", "A second DFT program, our DFT code, repeated 44 early crystals' static energies on the same structures. It differed by a mean 1.5% in r²SCAN+rVV10, but was always lower in rev-vdW-DF2: by 4 to 7% for compounds with carbon, and by up to 18% for halides.", "In small crystals, 680 eV (six tested) or finer grids (five) moved the static energies by 0.6% at most. Another 3 Å on the least vacuum and the mesh's least repeat (eleven) moved them by up to 0.3%, or 2% in SbI3. A larger cell for the vibrations moved six crystals' entropies by up to 1.6%, and their lowest optical modes by up to 7%, but in 39 whose first cell had forces of over 0.04 eV/Å it moved the entropy by up to 6%, and in 17 of those a low mode by 10 to 58%. ", "For a random 30 early molecules of over 35 atoms, a longer search of the gas's shapes, from another seed, gained at most 0.6 kJ/mol (0.3% of the static energy). "], "spin": {"net_unpaired_electrons": "0", "about": "No other spin of the crystal's own molecule was calculated. The monomer's spin was chosen separately."}, "sublimation": [{"change": "Ta2Cl10, crystal → Ta2Cl10, gas", "static_energy_kJ_per_mol": {"rev-vdW-DF2": 121.2, "r²SCAN-D4": 93.0, "r²SCAN+rVV10": 120.0, "PBE0-D4": 104.9, "range": "28.2 kJ/mol, 26% of their mean size"}, "enthalpy_at_298_K_kJ_per_mol": {"rev-vdW-DF2": 116.1, "r²SCAN-D4": 87.9, "r²SCAN+rVV10": 114.8, "PBE0-D4": 99.7, "range": "28.2 kJ/mol, 27% of their mean size"}, "entropy_at_298_K_and_1_bar_J_per_mol_K": 207, "zero_point_change_kJ_per_mol": -2.4}, {"change": "1/2 Ta2Cl10, crystal → TaCl5 (the monomer), gas", "static_energy_kJ_per_mol": {"rev-vdW-DF2": 88.9, "r²SCAN-D4": 72.1, "r²SCAN+rVV10": 90.3, "PBE0-D4": 77.8, "range": "18.2 kJ/mol, 22% of their mean size"}, "enthalpy_at_298_K_kJ_per_mol": {"rev-vdW-DF2": 84.0, "r²SCAN-D4": 67.2, "r²SCAN+rVV10": 85.4, "PBE0-D4": 72.9, "range": "18.2 kJ/mol, 24% of their mean size"}, "entropy_at_298_K_and_1_bar_J_per_mol_K": 189, "zero_point_change_kJ_per_mol": -2.5}], "vapour_pressure_over_the_crystal": {"°C": [25, 75, 125], "log10_Pa": {"rev-vdW-DF2": [0.2, 2.3, 3.8], "r²SCAN-D4": [3.1, 4.8, 6.1], "r²SCAN+rVV10": [-0.1, 2.1, 3.7], "PBE0-D4": [2.1, 3.9, 5.3], "range": [3.2, 2.7, 2.4]}, "K_at_which_it_is_133_Pa_(1_Torr)": {"rev-vdW-DF2": 344, "r²SCAN-D4": 275, "r²SCAN+rVV10": 350, "PBE0-D4": 298, "range": "75 K, 24% of their mean size"}, "share_of_the_molecules_there": {"Ta2Cl10": {"rev-vdW-DF2": 0.00011, "r²SCAN-D4": 0.00096, "r²SCAN+rVV10": 0.00033, "PBE0-D4": 0.00016}, "TaCl5 (the monomer)": {"rev-vdW-DF2": 1.0, "r²SCAN-D4": 1.0, "r²SCAN+rVV10": 1.0, "PBE0-D4": 1.0}}}, "parts_of_the_first_static_energy_kJ_per_mol": {"parting_the_rigid_molecules_in_rev-vdW-DF2": 121.7, "their_relaxing_in_the_gas_in_rev-vdW-DF2": -0.4, "the_D4_term_of_r²SCAN-D4": 61.5, "the_D4_term_of_PBE0-D4": 126.5}, "in_rev-vdW-DF2": {"mean_bonds_Å": {"measured": {"Ta–Cl": 2.368}, "relaxed_crystal": {"Ta–Cl": 2.382}, "gas": {"Ta–Cl": 2.383}}, "crystal": {"density_g_per_cm3": 3.752, "short_contacts_between_molecules_Å": {"Cl···Cl": 3.57, "Ta···Cl": 4.29}, "lowest_optical_modes_at_Γ_cm-1": "24 24 27 28 28 32 34 40 40 41 42 42", "space_group": "C2/m", "hall_symbol": "-C 2y", "cell_Å_and_degrees": [18.348, 17.806, 5.823, 90.0, 90.508, 90.0], "fractional_sites": "Ta 0.0000 0.1105 0.0000; Ta 0.8333 0.6106 0.5158; Cl 0.0560 0.1919 0.2449; Cl 0.6020 0.5975 0.7706; Cl 0.4480 0.5000 0.7719; Cl 0.7773 0.6918 0.7584; Cl 0.7312 0.5975 0.2808; Cl 0.8892 0.6917 0.2727; Cl 0.9352 0.5977 0.7514; Cl 0.7814 0.5000 0.7409; Cl 0.8855 0.5000 0.2915"}, "gas": {"Ta2Cl10": {"search": "The learned potential OrbMol-v2 relaxed 8 shaken starts, with any groups turned, and no other isomer tried. DFT relaxed the shape that it has in the crystal's start, and the potential's lowest. They ended within 0.3 kJ/mol.", "ligand_atoms_at_bonding_distance": "Ta has 6 Cl (×2)", "dipole_D": 0.0, "symmetry_within_0.3_Å": {"symmetry_number": 4}, "lowest_modes_cm-1": "44 51 52 52 84 89 99 104 108 123 128 137", "structure_Å": "Ta 0.659 1.246 1.400; Ta -0.659 -1.246 -1.400; Cl 2.800 1.699 2.015; Cl -0.535 2.585 2.796; Cl 0.670 2.800 -0.318; Cl 0.494 -0.599 2.790; Cl 0.535 -2.585 -2.796; Cl -2.800 -1.699 -2.015; Cl -0.494 0.599 -2.790; Cl -0.670 -2.800 0.318; Cl -1.522 0.404 0.356; Cl 1.522 -0.404 -0.356"}, "TaCl5 (the monomer)": {"search": "The learned potential OrbMol-v2 relaxed 32 shaken starts, with its groups turned and its ligands swung about the metal. DFT relaxed the shape that it has in the crystal's start, and the potential's lowest. They ended within 0.3 kJ/mol.", "net_unpaired_electrons": 0, "ligand_atoms_at_bonding_distance": "Ta has 5 Cl", "dipole_D": 0.0, "symmetry_within_0.3_Å": {"symmetry_number": 6}, "lowest_modes_cm-1": "61 61 135 135 160 180 180 324 357 393 395 395", "structure_Å": "Ta 0.000 0.000 0.000; Cl 1.560 1.238 -1.203; Cl -1.407 0.033 -1.790; Cl 1.514 -1.686 0.227; Cl -0.106 1.653 1.563; Cl -1.560 -1.238 1.203"}}}, "run_times": ["r²SCAN single point on a molecule, to choose its spin, in VASP, 2 runs (6 to 12 atoms): 55 to 59 s each on 16 vCPUs (AMD EPYC).", "rev-vdW-DF2 relaxation of a crystal and its cell in VASP (36 atoms): 1,378 s on 16 vCPUs (AMD EPYC).", "rev-vdW-DF2 force constants of a crystal by finite differences in VASP (72 atoms): 4,063 s on 16 vCPUs (AMD EPYC).", "phonons and free energies from the force constants, in Phonopy (36 atoms): 3 s on 4 vCPUs (Intel Xeon).", "single points on a crystal, up to r²SCAN+rVV10, in VASP (36 atoms): 786 s on 16 vCPUs (AMD EPYC).", "single points on a crystal, up to PBE0, in VASP (36 atoms): 7,079 s on 32 vCPUs (AMD EPYC).", "rev-vdW-DF2 single point on a molecule in its crystal's shape, in VASP, 2 runs (12 atoms): 72 to 140 s each on 16 vCPUs (AMD EPYC, Intel Xeon).", "a search of a molecule's shapes, with the learned potential OrbMol-v2, 2 runs (6 to 12 atoms): 11 to 23 s each on 8 vCPUs (AMD EPYC).", "rev-vdW-DF2 relaxation of a molecule in VASP, 4 runs (6 to 12 atoms): 119 to 910 s each on 16 vCPUs (AMD EPYC).", "rev-vdW-DF2 force constants of a molecule by finite differences in VASP, 2 runs (6 to 12 atoms): 532 to 719 s each on 16 vCPUs (AMD EPYC).", "single points on a molecule, up to r²SCAN+rVV10, in VASP, 2 runs (6 to 12 atoms): 241 to 282 s each on 16 vCPUs (AMD EPYC, Intel Xeon).", "single points on a molecule, up to PBE0, in VASP, 2 runs (6 to 12 atoms): 81 to 210 s each on 16 vCPUs (AMD EPYC)."]}